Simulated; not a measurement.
{"series": "Core levels of the products of the adsorption of BF3 on amorphous SiO₂", "what_changes": "how the surface is ended", "about": "These values are gathered from the members' own records, and the series may have further members that aren't given here. A pair of members is compared in the methods that have both. The methods disagree on it if two put it in opposite orders, each by more than any stated margin, and it's otherwise too close to tell if one is within that margin. Signs are counted likewise. A percentage is null where the mean size is within the margin. Agreement between methods doesn't show that they're right.", "quantities": [{"quantity": "B 1s binding energy from the clean face's vacuum level, in eV", "methods_and_checks": ["Plane-wave PAW DFT in VASP 6.6.1, as the difference of total energies with and without a core hole, corrected on a surface for the hole's periodic images. Each functional takes the same structure, which r²SCAN+rVV10 in our DFT code relaxed, mostly from a learned potential's proposal. Each element's binding energies are tied to one measured line, so the functionals' agreement on their size shows little, and it's their changes between members that test them. The runs have a frozen core, and on our test molecules r²SCAN's 2p shifts of Al, Si, P and S were on average 6 to 7% larger than all-electron PySCF's, by up to 0.6 eV, and some metals' were off by as large a share or more. A small shift whose initial- and final-state parts nearly cancel can be off by a larger one. A member with unlike atoms of an element gives the sort that its note names. Unless the quantity names an element, that atom can be of another element from one member to the next, as the one that binds comes first. Outside metals each face has its own zero, its vacuum level, so a change of binding energy between faces includes that of their potentials, and spectra wouldn't show it as it stands. Members can differ in their site and coverage, and their own records have the known errors."], "members": [{"member": "amorphous SiO₂ with 4.1 Si–CH₃ per nm²", "note": "1s of B in BF2, bonded to 2 F, and to C of the surface; its sort is unchecked against measurements", "r²SCAN": 198.61, "HSE06": 198.56, "PBEsol": 198.52}, {"member": "amorphous SiO₂ with 4.1 OH per nm²", "note": "1s of B in BF2, bonded to 2 F, and to O of the surface; its sort is unchecked against measurements", "r²SCAN": 200.68, "HSE06": 200.64, "PBEsol": 200.46}, {"member": "dried amorphous SiO₂, with strained, exposed Si and 1.4 free OH per nm²", "note": "1s of B in BF2, bonded to 2 F, and to O of the surface; its sort is unchecked against measurements", "r²SCAN": 200.96, "HSE06": 200.9, "PBEsol": 200.77}], "agreement": {"margin": 0.1, "all methods": {"on_each_member's_sign": {"agree": 3, "disagree": 0}, "on_each_pair's_order": {"agree": 3, "disagree": 0}}, "HSE06 against r²SCAN": {"on_each_member's_sign": {"agree": 3, "disagree": 0}, "on_each_pair's_order": {"agree": 3, "disagree": 0}, "mean_difference": -0.05, "mean_absolute_difference_as_percent_of_the_mean_size": 0.0, "mean_absolute_difference_in_changes_between_members_as_percent_of_their_mean_size": 0.9}, "PBEsol against r²SCAN": {"on_each_member's_sign": {"agree": 3, "disagree": 0}, "on_each_pair's_order": {"agree": 3, "disagree": 0}, "mean_difference": -0.167, "mean_absolute_difference_as_percent_of_the_mean_size": 0.1, "mean_absolute_difference_in_changes_between_members_as_percent_of_their_mean_size": 5.5}}}, {"quantity": "shift from free BF3's B bonded to 3 F, in eV", "methods_and_checks": ["Plane-wave PAW DFT in VASP 6.6.1, as the difference of total energies with and without a core hole, corrected on a surface for the hole's periodic images. Each functional takes the same structure, which r²SCAN+rVV10 in our DFT code relaxed, mostly from a learned potential's proposal. Each element's binding energies are tied to one measured line, so the functionals' agreement on their size shows little, and it's their changes between members that test them. The runs have a frozen core, and on our test molecules r²SCAN's 2p shifts of Al, Si, P and S were on average 6 to 7% larger than all-electron PySCF's, by up to 0.6 eV, and some metals' were off by as large a share or more. A small shift whose initial- and final-state parts nearly cancel can be off by a larger one. A member with unlike atoms of an element gives the sort that its note names. Unless the quantity names an element, that atom can be of another element from one member to the next, as the one that binds comes first. Outside metals each face has its own zero, its vacuum level, so a change of binding energy between faces includes that of their potentials, and spectra wouldn't show it as it stands. Members can differ in their site and coverage, and their own records have the known errors."], "members": [{"member": "amorphous SiO₂ with 4.1 Si–CH₃ per nm²", "note": "1s of B in BF2, bonded to 2 F, and to C of the surface; counted from free BF3's B bonded to 3 F; its sort is unchecked against measurements", "r²SCAN": -4.3, "HSE06": -4.3, "PBEsol": -4.22}, {"member": "amorphous SiO₂ with 4.1 OH per nm²", "note": "1s of B in BF2, bonded to 2 F, and to O of the surface; counted from free BF3's B bonded to 3 F; its sort is unchecked against measurements", "r²SCAN": -2.23, "HSE06": -2.22, "PBEsol": -2.29}, {"member": "dried amorphous SiO₂, with strained, exposed Si and 1.4 free OH per nm²", "note": "1s of B in BF2, bonded to 2 F, and to O of the surface; counted from free BF3's B bonded to 3 F; its sort is unchecked against measurements", "r²SCAN": -1.95, "HSE06": -1.95, "PBEsol": -1.98}], "agreement": {"margin": 0.1, "all methods": {"on_each_member's_sign": {"agree": 3, "disagree": 0}, "on_each_pair's_order": {"agree": 3, "disagree": 0}}, "HSE06 against r²SCAN": {"on_each_member's_sign": {"agree": 3, "disagree": 0}, "on_each_pair's_order": {"agree": 3, "disagree": 0}, "mean_difference": 0.00333, "mean_absolute_difference_as_percent_of_the_mean_size": 0.1, "mean_absolute_difference_in_changes_between_members_as_percent_of_their_mean_size": 0.4}, "PBEsol against r²SCAN": {"on_each_member's_sign": {"agree": 3, "disagree": 0}, "on_each_pair's_order": {"agree": 3, "disagree": 0}, "mean_difference": -0.00333, "mean_absolute_difference_as_percent_of_the_mean_size": 2.0, "mean_absolute_difference_in_changes_between_members_as_percent_of_their_mean_size": 6.0}}}, {"quantity": "F 1s binding energy from the clean face's vacuum level, in eV", "methods_and_checks": ["Plane-wave PAW DFT in VASP 6.6.1, as the difference of total energies with and without a core hole, corrected on a surface for the hole's periodic images. Each functional takes the same structure, which r²SCAN+rVV10 in our DFT code relaxed, mostly from a learned potential's proposal. Each element's binding energies are tied to one measured line, so the functionals' agreement on their size shows little, and it's their changes between members that test them. The runs have a frozen core, and on our test molecules r²SCAN's 2p shifts of Al, Si, P and S were on average 6 to 7% larger than all-electron PySCF's, by up to 0.6 eV, and some metals' were off by as large a share or more. A small shift whose initial- and final-state parts nearly cancel can be off by a larger one. A member with unlike atoms of an element gives the sort that its note names. Unless the quantity names an element, that atom can be of another element from one member to the next, as the one that binds comes first. Outside metals each face has its own zero, its vacuum level, so a change of binding energy between faces includes that of their potentials, and spectra wouldn't show it as it stands. Members can differ in their site and coverage, and their own records have the known errors."], "members": [{"member": "amorphous SiO₂ with 4.1 Si–CH₃ per nm²", "note": "1s of F, bonded to Si of the surface; its sort is unchecked against measurements", "r²SCAN": 691.69, "HSE06": 691.61, "PBEsol": 691.61}, {"member": "amorphous SiO₂ with 4.1 OH per nm²", "note": "1s of F, bonded to Si of the surface; its sort is unchecked against measurements", "r²SCAN": 693.3, "HSE06": 693.23, "PBEsol": 693.17}, {"member": "dried amorphous SiO₂, with strained, exposed Si and 1.4 free OH per nm²", "note": "1s of F, bonded to Si of the surface; its sort is unchecked against measurements", "r²SCAN": 692.74, "HSE06": 692.7, "PBEsol": 692.69}], "agreement": {"margin": 0.1, "all methods": {"on_each_member's_sign": {"agree": 3, "disagree": 0}, "on_each_pair's_order": {"agree": 3, "disagree": 0}}, "HSE06 against r²SCAN": {"on_each_member's_sign": {"agree": 3, "disagree": 0}, "on_each_pair's_order": {"agree": 3, "disagree": 0}, "mean_difference": -0.0633, "mean_absolute_difference_as_percent_of_the_mean_size": 0.0, "mean_absolute_difference_in_changes_between_members_as_percent_of_their_mean_size": 2.5}, "PBEsol against r²SCAN": {"on_each_member's_sign": {"agree": 3, "disagree": 0}, "on_each_pair's_order": {"agree": 3, "disagree": 0}, "mean_difference": -0.0867, "mean_absolute_difference_as_percent_of_the_mean_size": 0.0, "mean_absolute_difference_in_changes_between_members_as_percent_of_their_mean_size": 5.0}}}, {"quantity": "shift from free BF3's F bonded to B, in eV", "methods_and_checks": ["Plane-wave PAW DFT in VASP 6.6.1, as the difference of total energies with and without a core hole, corrected on a surface for the hole's periodic images. Each functional takes the same structure, which r²SCAN+rVV10 in our DFT code relaxed, mostly from a learned potential's proposal. Each element's binding energies are tied to one measured line, so the functionals' agreement on their size shows little, and it's their changes between members that test them. The runs have a frozen core, and on our test molecules r²SCAN's 2p shifts of Al, Si, P and S were on average 6 to 7% larger than all-electron PySCF's, by up to 0.6 eV, and some metals' were off by as large a share or more. A small shift whose initial- and final-state parts nearly cancel can be off by a larger one. A member with unlike atoms of an element gives the sort that its note names. Unless the quantity names an element, that atom can be of another element from one member to the next, as the one that binds comes first. Outside metals each face has its own zero, its vacuum level, so a change of binding energy between faces includes that of their potentials, and spectra wouldn't show it as it stands. Members can differ in their site and coverage, and their own records have the known errors."], "members": [{"member": "amorphous SiO₂ with 4.1 Si–CH₃ per nm²", "note": "1s of F, bonded to Si of the surface; counted from free BF3's F bonded to B; its sort is unchecked against measurements", "r²SCAN": -3.12, "HSE06": -3.2, "PBEsol": -3.18}, {"member": "amorphous SiO₂ with 4.1 OH per nm²", "note": "1s of F, bonded to Si of the surface; counted from free BF3's F bonded to B; its sort is unchecked against measurements", "r²SCAN": -1.51, "HSE06": -1.58, "PBEsol": -1.61}, {"member": "dried amorphous SiO₂, with strained, exposed Si and 1.4 free OH per nm²", "note": "1s of F, bonded to Si of the surface; counted from free BF3's F bonded to B; its sort is unchecked against measurements", "r²SCAN": -2.07, "HSE06": -2.11, "PBEsol": -2.09}], "agreement": {"margin": 0.1, "all methods": {"on_each_member's_sign": {"agree": 3, "disagree": 0}, "on_each_pair's_order": {"agree": 3, "disagree": 0}}, "HSE06 against r²SCAN": {"on_each_member's_sign": {"agree": 3, "disagree": 0}, "on_each_pair's_order": {"agree": 3, "disagree": 0}, "mean_difference": -0.0633, "mean_absolute_difference_as_percent_of_the_mean_size": 2.8, "mean_absolute_difference_in_changes_between_members_as_percent_of_their_mean_size": 2.5}, "PBEsol against r²SCAN": {"on_each_member's_sign": {"agree": 3, "disagree": 0}, "on_each_pair's_order": {"agree": 3, "disagree": 0}, "mean_difference": -0.06, "mean_absolute_difference_as_percent_of_the_mean_size": 2.7, "mean_absolute_difference_in_changes_between_members_as_percent_of_their_mean_size": 5.0}}}, {"quantity": "shift from the substrate's own line, of a surface atom that the species has changed, in eV", "methods_and_checks": ["Plane-wave PAW DFT in VASP 6.6.1, as the difference of total energies with and without a core hole, corrected on a surface for the hole's periodic images. Each functional takes the same structure, which r²SCAN+rVV10 in our DFT code relaxed, mostly from a learned potential's proposal. Each element's binding energies are tied to one measured line, so the functionals' agreement on their size shows little, and it's their changes between members that test them. The runs have a frozen core, and on our test molecules r²SCAN's 2p shifts of Al, Si, P and S were on average 6 to 7% larger than all-electron PySCF's, by up to 0.6 eV, and some metals' were off by as large a share or more. A small shift whose initial- and final-state parts nearly cancel can be off by a larger one. A member with unlike atoms of an element gives the sort that its note names. Unless the quantity names an element, that atom can be of another element from one member to the next, as the one that binds comes first. Outside metals each face has its own zero, its vacuum level, so a change of binding energy between faces includes that of their potentials, and spectra wouldn't show it as it stands. Members can differ in their site and coverage, and their own records have the known errors."], "members": [{"member": "amorphous SiO₂ with 4.1 Si–CH₃ per nm²", "note": "2p3/2 of surface Si bonded to 2 O and C, and to F of the species; its sort is unchecked against measurements", "r²SCAN": -0.35, "HSE06": -0.33, "PBEsol": -0.3}, {"member": "amorphous SiO₂ with 4.1 OH per nm²", "note": "1s of surface O bonded to Si, and to B of the species; its sort is unchecked against measurements", "r²SCAN": 0.51, "HSE06": 0.55, "PBEsol": 0.51}, {"member": "dried amorphous SiO₂, with strained, exposed Si and 1.4 free OH per nm²", "note": "2p3/2 of surface Si bonded to 3 O, and to F of the species; its sort is unchecked against measurements", "r²SCAN": 0.5, "HSE06": 0.52, "PBEsol": 0.49}], "agreement": {"margin": 0.1, "all methods": {"on_each_member's_sign": {"agree": 3, "disagree": 0}, "on_each_pair's_order": {"agree": 2, "disagree": 0, "too_close_to_tell": 1}}, "HSE06 against r²SCAN": {"on_each_member's_sign": {"agree": 3, "disagree": 0}, "on_each_pair's_order": {"agree": 2, "disagree": 0, "too_close_to_tell": 1}, "mean_difference": 0.0267, "mean_absolute_difference_as_percent_of_the_mean_size": 5.9, "mean_absolute_difference_in_changes_between_members_as_percent_of_their_mean_size": 2.3}, "PBEsol against r²SCAN": {"on_each_member's_sign": {"agree": 3, "disagree": 0}, "on_each_pair's_order": {"agree": 2, "disagree": 0, "too_close_to_tell": 1}, "mean_difference": 0.0133, "mean_absolute_difference_as_percent_of_the_mean_size": 4.4, "mean_absolute_difference_in_changes_between_members_as_percent_of_their_mean_size": 7.0}}}]}